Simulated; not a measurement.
{"formula": "BaCaMgBi2", "space_group": "Cmc2_1", "property": "effective masses", "method": {"name": "r²SCAN+rVV10 without spin–orbit coupling or phonons, as the bare bands' conductivity masses, averaged over each edge's carriers at 300 K", "program": "The DFT code and BoltzTraP2 26.3.1", "known_error": "In our tests on two lead chalcogenides, of whose gaps spin–orbit coupling takes much, masses without it were about four times the measured ones or more."}, "notes": ["A carrier's mass is the harmonic mean over directions.", "The distance to the next band is the least at one k-point, among the states within 0.1 eV of the edge.", "Coordinates of k are in the reciprocal axes of the conventional cell.", "The remaining notes are on the crystal's structure and ground state.", "Without spin–orbit coupling, the gap in r²SCAN+rVV10 of a compound of Pb, Bi or Po can be far wider than the real one, as it is in PbTe and Bi₂Te₃.", "With spin–orbit coupling a gap in r²SCAN+rVV10 is usually too narrow, so it needn't be nearer the real one than the gap without."], "caution": "Some of these results are doubtful; see the notes after them.", "values": {"electron_mass_mₑ": 0.3, "electron_masses_by_direction_mₑ": {"along a": 0.14, "along c": 0.68, "along b": 0.86}, "electron_density_of_states_mass_mₑ": 0.41, "effective_density_of_conduction_states_at_300_K_per_cm3": 6.7e+18, "conduction_bottom_at": "zone-boundary point k = (0, 1, 0)", "distance_to_the_next_conduction_band_eV": 1.11, "hole_mass_mₑ": 0.24, "hole_masses_by_direction_mₑ": {"along c": 0.11, "along b": 0.66, "along a": 0.73}, "hole_density_of_states_mass_mₑ": 0.34, "effective_density_of_valence_states_at_300_K_per_cm3": 5e+18, "valence_top_at": "Γ", "distance_to_the_next_valence_band_eV": 0.3}, "structure": {"cell": {"a": 4.859, "b": 18.966, "c": 7.509}, "sites": [["Ba", "4a", 0, 0.1978, 0], ["Ca", "4a", 0, 0.0195, 0.2917], ["Mg", "4a", 0, 0.4067, 0.1185], ["Bi", "4a", 0, 0.1655, 0.5151], ["Bi", "4a", 0, 0.4406, 0.5102]], "relaxed_in": "r²SCAN+rVV10", "starting_structure": "a calculated one from the Open Quantum Materials Database"}, "ground_state": {"method": "r²SCAN+rVV10", "program": "dft", "energy_above_hull_meV_per_atom": 0, "magnetic_order": "none"}, "notes_on_the_results": {"notes": ["Spin–orbit coupling, which is left out, takes much of HSE06's gap, so the real masses may be far from these, and even several times lighter.", "Spin–orbit coupling may invert these bands, which would make these masses false."]}, "run_times": {"this_property": ["r²SCAN+rVV10 single point with band energies, 6 runs (10 atoms, 80 k-points): from 19 s (bands at 40 k-points) to 28 s (bands at 320 k-points) on 16 vCPUs (AMD EPYC), summing to 2.2 min.", "BoltzTraP2, band interpolation and Boltzmann transport (10 atoms, 5 bands, 563 irreducible k-points): 14 s on 4 vCPUs (AMD EPYC).", "Together these used 37 vCPU-minutes."]}}